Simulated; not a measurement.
{"formula": "TiV3", "space_group": "Cmcm", "property": "magnetic ground state among collinear orders", "method": {"name": "r²SCAN", "program": "dft", "known_error": "On metals of V to Ni other than oxides and halides in our tests, it told rightly whether a magnet has a net moment or is an antiferromagnet in 82 of 96, made strong magnets' net moments 14% too large on average, and gave moments to 13 of 22 that have no magnetic order. Its competing phases and elements may have used any of our builds. Put on one zero, their energies agreed within 0.13 meV per atom in nine of ten, but about one magnetic run in fifty ended in another state."}, "notes": ["The moments are spins alone, and a site's is that within a sphere whose radius is about 0.4 of its atom's shortest bond.", "A label such as V1 counts that element's sites, in the structure's order.", "Moments that are too large can reverse the polarisation's sign, as they do in iron.", "In our tests r²SCAN made most magnetic metals' net moments too large, a few by over half. A weak moment can be several times too large, and even a large one may not be real.", "r²SCAN's large moments on V made several metals' volumes over 5% too large in our tests."], "caution": "Some of these results are doubtful; see the notes after them.", "values": {"magnetic_order": "ferrimagnetic", "kind_of_order_is_decided_in_this_method": true, "net_moment_μB_per_formula_unit": 1.41, "magnetisation_T": 0.28, "site_moments_μB": {"Ti": [0.36, 0.32], "V1": [-0.68, -0.92], "V2": {"from": -1.54, "to": 1.56}}, "spin_polarisation_at_fermi_level_percent": -35, "list_of_orders": [{"order": "spins opposed in all of the V2–V2 pairs at 2.88 Å and none at 3.03 Å (no moment on Ti and 1.3 μB on only 2/3 of the V)", "energy_meV_per_magnetic_atom": -35}, {"order": "the ground state's order (spins opposed in 3/4 of the V1–V2 pairs at 2.58 Å, 3/4 at 2.62 Å, half of the V2–V2 pairs at 2.88 Å and half at 3.03 Å)", "energy_meV_per_magnetic_atom": -33}, {"order": "spins opposed in half of the V1–V2 pairs at 2.58 Å, half at 2.62 Å, all of the V2–V2 pairs at 2.88 Å and all at 3.03 Å (no moment on Ti and 0.4 to 1.4 μB on V)", "energy_meV_per_magnetic_atom": -26}, {"order": "spins opposed in all of the V1–V2 pairs at 2.58 Å, none at 2.62 Å, none of the V2–V2 pairs at 2.88 Å and all at 3.03 Å (0.1 μB on Ti)", "energy_meV_per_magnetic_atom": -22}, {"order": "spins opposed in all of the V1–V2 pairs at 2.58 Å, all at 2.62 Å, none of the V2–V2 pairs at 2.88 Å and none at 3.03 Å (0.5 μB on Ti and 0.9 μB on V)", "energy_meV_per_magnetic_atom": 0}]}, "structure": {"cell": {"a": 6.215, "b": 8.819, "c": 4.325}, "sites": [["Ti", "4c", 0, 0.1286, 0.25], ["V", "4c", 0, 0.6273, 0.25], ["V", "8g", 0.2379, 0.3769, 0.25]], "relaxed_in": "r²SCAN", "starting_structure": "a calculated one from the Alexandria database"}, "ground_state": {"method": "r²SCAN", "program": "dft", "energy_above_hull_meV_per_atom": 39}, "notes_on_the_results": {"notes": ["By their coarse meshes of k-points, the list's energies can be several meV off.", "The polarisation is averaged over about 0.1 eV, and is negative since it favours the minority spin.", "Another structure of this formula, one from Alexandria in space group P4/nmm, lies 16 meV per atom below the crystal.", "Spins are opposed in 3/4 of the V1–V2 pairs at 2.62 Å and in 3/4 at 2.66 Å.", "This is the lowest state found from 61 collinear starts. The list's distances and energies, per V, are from rougher runs with fewer k-points, on the structure relaxed from parallel spins. With the two compared states relaxed and with the full k-points, this state lies 46 meV per V below the state that parallel spins led to. The order that is lowest in the list has no final run to set against this one, so the pattern of the opposed spins is in doubt. Some spins of a parallel start turned over by themselves, so there is no relaxed parallel state to compare with. The list leaves out further states, from −25 up.", "In its magnetic order, a distortion strains the crystal by up to 0.4% and shifts atoms by up to 0.07 Å, which is averaged out in the structure that is given."]}}